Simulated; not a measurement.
{"series": "S vacancy at the dislocations of ZnS", "what_changes": "the dislocation", "about": "These values are gathered from the members' own records, and the series may have further members that aren't given here. A pair of members is compared in the methods that have both. The methods disagree on it if two put it in opposite orders, each by more than any stated margin, and it's otherwise too close to tell if one is within that margin. Signs are counted likewise. A percentage is null where the mean size is within the margin. Agreement between methods doesn't show that they're right.", "quantities": [{"quantity": "the binding energy at the best place found, with the Fermi level at mid-gap unless a note says otherwise, in eV (positive for attraction)", "methods_and_checks": ["Plane-wave PAW DFT, on periodic arrays of dislocations 1 to 4 nm apart. r²SCAN relaxed the structures, and the other methods are single points. This kind of calculation missed its small check against measurements. In Si, r²SCAN binds neutral O 44% and neutral B 90% more strongly than measured, and neutral Au 53% more weakly, though measurements average over sites. A weaker check of sites, mostly against images of nitride alloys, passed with 9 of 10: in eight cases in GaN, AlN and diamond (four from one experiment) r²SCAN puts the solute on the observed side of the core, as its size alone would, and in GaN it picks the dislocation that gathers more Al, but not the one that gathers more Mg. Binding energies in other hosts, and the charge levels, are unchecked."], "members": [{"member": "30° Shockley partial (S core)", "note": "Its charge is +2 at the core and 0 in the perfect crystal. Its record lists doubts."}, {"member": "30° Shockley partial (Zn core)", "r²SCAN": 0.81, "HSE06": 0.78, "dielectric-dependent r²SCAN hybrid": 0.81}, {"member": "perfect screw dislocation (shuffle set)", "note": "Its record lists doubts.", "r²SCAN": 1.38, "HSE06": 1.18, "dielectric-dependent r²SCAN hybrid": 1.35}]}]}